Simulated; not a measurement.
{"formula": "CaNi4In", "space_group": "F-43m", "property": "Bader charges", "method": {"name": "r²SCAN, with Bader's analysis of the density", "program": "our DFT code", "known_error": "In our tests on over 100 crystals, our DFT code's and VASP's mean charges of an element differed by 0.01 e in the median, and by about 0.3 e at most, in perchlorates, where our DFT code's match a calculation with all the electrons."}, "notes": ["A Bader charge is not an oxidation state: in a salt it's usually smaller, and in an alloy it also counts how the atoms share the space.", "Our own script averages the atoms' charges, and gives any maximum of the density on a bond between two like atoms of a non-metal or metalloid to those atoms.", "Electrons between the atoms, as in an electride, count as an atom's unless the density has a maximum there."], "caution": "The crystal's structure or ground state is in some doubt; see the notes after the results.", "values": {"mean_charges_e": {"Ca": 1.26, "Ni": -0.39, "In": 0.3}, "mean_basin_volumes_Å3": {"Ca": 11.4, "Ni": 13.8, "In": 18.2}}, "structure": {"cell": {"a": 6.978}, "sites": [["Ca", "4a", 0, 0, 0], ["Ni", "16e", 0.6239, 0.6239, 0.6239], ["In", "4c", 0.25, 0.25, 0.25]], "relaxed_in": "r²SCAN", "starting_structure": "a calculated one from the Open Quantum Materials Database"}, "ground_state": {"method": "r²SCAN", "program": "our DFT code", "energy_above_hull_meV_per_atom": 22, "magnetic_order": "ferromagnetic", "kind_of_order_is_decided_in_this_method": false}, "notes_on_the_results": {"notes": ["The remaining notes are on the crystal's structure and ground state.", "The magnetic order is undecided, since the lowest states are too close to rank with confidence. DFT often gives a metal weak moments that the real one lacks, so this one's may not be real."]}, "run_times": {"this_property": ["Our DFT code, r²SCAN single point with Bader charges (6 atoms, 1,024 k-points, spin-polarised): 50 s on 4 vCPUs (AMD EPYC)."]}}